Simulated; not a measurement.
{"formula": "Ba6Sn2P", "space_group": "P2_1/c", "property": "Mössbauer parameters", "of": {"nucleus": "119Sn"}, "method": {"name": "r²SCAN", "program": "dft", "known_error": "In our tests its isomer shifts missed 27 measured ones by 0.12 mm/s on average, and its splittings were typically a quarter off, and too large for tin(II)."}, "notes": ["The parameters are for atoms at rest. Velocities are for the γ ray of 23.87 keV. The splitting has the sign of eQVzz, for the excited level's tabulated quadrupole moment Q of −132 mb (Stone, IAEA, INDC(NDS)-0833, 2021).", "The hyperfine field rests on the calculated magnetic order, leaves out its orbital and dipolar parts, and isn't given as a value. At Sb in Pd₂MnSb it was 15% too large (Phys. Rev. C 13, OSTI 7362589).", "The isomer shift is against CaSnO₃ or SnO₂, from the density at the nucleus by a straight line that is fitted to the measured shifts of 27 sites. How well it ranks similar crystals hasn't been tested.", "Spin–orbit coupling is left out, which can move the gradients at and beside Sn. In our tests it moved some heavy elements' by next to nothing, and Bi's in Bi₂Se₃ by over half.", "The gradients are those of the magnetic state, whose order, uneven filling of the orbitals or slight distortion can give a site a gradient or an asymmetry that the structure's symmetry forbids.", "Where the asymmetry is near 1, the signs and Vzz's axis say little.", "The remaining notes are on the crystal's structure and ground state.", "r²SCAN can choose the wrong magnetic order, or give one to a crystal that really has none."], "caution": "The crystal's structure or ground state is in some doubt; see the notes after the results.", "structure": {"cell": {"a": 8.094, "b": 8.958, "c": 14.214, "beta": 124.48}, "sites": [["Ba", "4e", 0.1412, 0.0397, 0.2501], ["Ba", "4e", 0.2302, 0.6945, 0.0552], ["Ba", "4e", 0.3739, 0.1777, 0.0614], ["Sn", "4e", 0.2729, 0.085, 0.7461], ["P", "2a", 0, 0, 0]], "relaxed_in": "r²SCAN", "starting_structure": "a calculated one from the Alexandria database"}, "values": {"sites": {"Sn": {"isomer_shift_mm_per_s": 1.99, "quadrupole_splitting_mm_per_s": 0.38, "Vzz_1e21_V_per_m2": 4.01, "asymmetry": 1.0, "contact_hyperfine_field_T": null}}}, "ground_state": {"method": "r²SCAN", "program": "dft", "energy_above_hull_meV_per_atom": 40, "magnetic_order": "ferromagnetic", "kind_of_order_is_decided_in_this_method": false}, "notes_on_the_results": {"notes": ["At Sn the asymmetry is so near 1 that the quadrupole splitting and Vzz have no sign.", "At Sn the calculation gives a contact hyperfine field of +2.3 T, counted as positive along the crystal's net spin moment.", "By Löwdin's projections, Sn's valence shell holds 1.45 s and 3.31 p electrons, of which the p orbital along the axis of Vzz holds 1.09 electrons, and the two across it 1.11 each on average. These counts move charge from anions to cations, so they compare only between sites with like neighbours, and to about 0.03 electron. In our tests an imbalance of under 0.2 electron followed the gradient poorly. In a few test crystals an s electron was worth about +3.6 mm/s of shift, and a p electron −0.4.", "The remaining notes are on the crystal's structure and ground state.", "The magnetic order is undecided, since a rougher run with opposed spins, which are slight within the atomic spheres, ended near or below parallel spins and wasn't followed up.", "In r²SCAN, a gap as narrow as this crystal's is often half the real one, or less."]}, "run_times": {"this_property": ["r²SCAN single point with electric field gradients (18 atoms, 54 k-points, spin-polarised): 46 s on 16 vCPUs (AMD EPYC).", "r²SCAN single point (18 atoms, 54 k-points, spin-polarised): 67 s on 16 vCPUs (AMD EPYC).", "Together these used 30 vCPU-minutes."]}}